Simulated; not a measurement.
{"formula": "Sr3Ca2", "space_group": "R-3m", "property": "electric field gradients and quadrupole couplings", "method": {"name": "r²SCAN", "program": "dft", "known_error": "In our tests on 74 crystals, none a known magnet or with a U, 83 quadrupole couplings lay typically 10% from the measured ones, but small ones can be far off, and in four salts with nearly degenerate d orbitals Fe's Mössbauer splittings were mostly 1.6 to 3 times too large."}, "notes": ["The gradients are for atoms at rest. Vzz is the tensor's principal value of largest size. A coupling is the size of eQVzz/h, for the isotope's tabulated quadrupole moment Q (Stone, IAEA, INDC(NDS)-0833, 2021). A site's number counts its element's sites in the structure's order."], "caution": "Some of these results are doubtful; see the notes after them.", "values": {"sites": {"Sr1": {"Vzz_1e21_V_per_m2": -1.21, "asymmetry": 0.0, "isotope": "87Sr", "quadrupole_coupling_size_MHz": 8.92, "highest_NQR_line_MHz": 1.49}, "Sr2": {"Vzz_1e21_V_per_m2": -1.55, "asymmetry": 0.0, "isotope": "87Sr", "quadrupole_coupling_size_MHz": 11.4, "highest_NQR_line_MHz": 1.9}, "Ca": {"Vzz_1e21_V_per_m2": 0.02}}}, "structure": {"cell": {"a": 4.152, "c": 51.553}, "sites": [["Sr", "3a", 0, 0, 0], ["Sr", "6c", 0, 0, 0.2018], ["Ca", "6c", 0, 0, 0.3992]], "relaxed_in": "r²SCAN", "starting_structure": "a calculated one from the Alexandria database"}, "ground_state": {"method": "r²SCAN", "program": "dft", "energy_above_hull_meV_per_atom": 21, "magnetic_order": "antiferromagnetic"}, "notes_on_the_results": {"notes": ["The run for the nuclei lost most of the crystal's weak moments, so its values aren't those of the magnetic state.", "At Ca, a coarser mesh of k-points changes the gradient by 63%.", "At Sr1 and Sr2, a coarser mesh of k-points may change the gradient by up to a quarter, or by 0.04 × 10²¹ V/m² where it is small.", "At Ca the asymmetry comes out as 0.00, with Vzz along c, and 43Ca's coupling and highest NQR line as 0.023 and 0.005 MHz. Only Vzz is given as a value, and it shows only that the gradient is near zero, since in a metal so small a one may be mostly the k-mesh's noise.", "The remaining notes are on the crystal's structure and ground state.", "Only some starts reach its moments, and DFT often gives such a metal moments that the real one lacks, so this one's may not be real."]}, "run_times": {"this_property": ["r²SCAN single point with electric field gradients, 2 runs (10 atoms, spin-polarised): 2.1 min (484 k-points) and 4.0 min (800 k-points) on 16 vCPUs (AMD EPYC)."]}}